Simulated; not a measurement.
{"formula": "Ca2TiTaO6", "space_group": "C2/m", "property": "effective masses", "method": {"name": "r²SCAN+U without spin–orbit coupling or phonons, as the bare bands' conductivity masses, averaged over each edge's carriers at 300 K", "program": "The DFT code and BoltzTraP2 26.3.1"}, "notes": ["A carrier's mass is the harmonic mean over directions.", "The distance to the next band is the least at one k-point, among the states within 0.1 eV of the edge.", "The masses are averaged over magnetic domains.", "Spin–orbit coupling on its heavy atoms can change the masses markedly.", "The moments are held in their order, which a real crystal may have lost at 300 K. Another order, even of nearly the same energy, can halve or double a heavy mass.", "Values are capped at 50 mₑ. A heavier mass is only rough, and the interpolation's noise can make it far too light.", "These masses can depend strongly on the U, and with the same U two codes differed by a quarter in one of our tests. Real carriers in such a crystal may hop as small polarons, which are left out.", "The remaining notes are on the crystal's structure and ground state.", "r²SCAN+U can choose the wrong magnetic order, or give one to a crystal that really has none.", "A U can give moments to a compound with one d electron that really has none, as it does the metal SrVO₃, and VO₂, whose ions really pair."], "caution": "Some of these results are doubtful; see the notes after them.", "values": {"electron_mass_mₑ": 0.91, "electron_masses_by_direction_mₑ": {"at 2° from the normal to the bc plane": 0.63, "along b": 1.1, "at 2° from c": 1.2}, "electron_density_of_states_mass_mₑ": 1.1, "effective_density_of_conduction_states_at_300_K_per_cm3": 3e+19, "distance_to_the_next_conduction_band_of_its_spin_eV": 0.11, "hole_mass_mₑ": 3.1, "hole_masses_by_direction_mₑ": {"along c": 1.9, "along b": 2.3, "normal to the bc plane": "over 50"}, "hole_density_of_states_mass_mₑ": 7.4, "effective_density_of_valence_states_at_300_K_per_cm3": 5.1e+20, "distance_to_the_next_valence_band_of_its_spin_eV": "over 3"}, "structure": {"cell": {"a": 9.51, "b": 5.59, "c": 5.57, "beta": 126.03}, "sites": [["Ca", "4i", 0.25, 0, 0.7695], ["Ti", "2a", 0, 0, 0], ["Ta", "2d", 0, 0.5, 0.5], ["O", "4i", 0.2504, 0, 0.3496], ["O", "8j", 0.0551, 0.2539, 0.7984]], "relaxed_in": "r²SCAN+U (U = 1.4 eV on Ti)", "starting_structure": "a calculated one from the Alexandria database"}, "ground_state": {"method": "r²SCAN+U", "program": "dft", "energy_above_hull_meV_per_atom": 8, "magnetic_order": "antiferromagnetic"}, "notes_on_the_results": {"notes": ["Holes: 1.89 mₑ along c, 2.32 along b and 86 normal to the bc plane, with a harmonic mean of 3.09. Their density-of-states mass, with all bands and valleys, is 7.41 mₑ. At the edge's own wavevector, the next band of its spin lies 3.35 eV lower. Among the states within 0.1 eV of the edge, that vertical distance falls to about 3.13 eV.", "The gap of these bands, 0.82 eV, is well under HSE06's, 1.62, but HSE06 can overstate the gaps of such compounds, so either may be the nearer.", "The magnetic cell is twice as large as the crystal's primitive cell. That folds the bands, so the next band can be the same one, brought from another wavevector.", "The remaining notes are on the crystal's structure and ground state.", "The crystal lies 8 meV per atom above another structure of this formula, one from the Materials Project in space group P2_1/m."], "on_the_method": {"known_error": "We have no test on magnets or on bands as narrow as its holes', whose masses depend strongly on the functional and the U, and whose real carriers often hop as small polarons."}}, "run_times": {"this_property": ["r²SCAN+U single point with band energies, 6 runs (20 atoms, 192 k-points, spin-polarised): from 33 s (bands at 1 k-point) to 84 s (bands at 307 k-points) on 16 vCPUs (AMD EPYC), summing to 5.7 min.", "BoltzTraP2, band interpolation and Boltzmann transport (20 atoms, 8 bands, 642 irreducible k-points): 7 s on 4 vCPUs (Intel Xeon).", "Together these used 91 vCPU-minutes."]}}